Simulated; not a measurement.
{"formula": "K3Na3MgCl8", "space_group": "R-3m", "property": "band gap", "method": {"name": "HSE06, without phonons or spin–orbit coupling, but for the values that name the coupling", "program": "dft"}, "structure": {"cell": {"a": 8.043, "c": 21.244}, "sites": [["K", "9d", 0.5, 0, 0.5], ["Na", "9e", 0.5, 0, 0], ["Mg", "3a", 0, 0, 0], ["Cl", "6c", 0, 0, 0.2603], ["Cl", "18h", 0.1512, 0.8488, 0.067]], "relaxed_in": "r²SCAN+rVV10", "starting_structure": "a calculated one from the Alexandria database"}, "values": {"band_gap_eV": 6.47, "gap_type": "direct", "valence_top_at": "Γ", "conduction_bottom_at": "Γ", "least_direct_gap_eV": 6.47, "band_gap_with_spin_orbit_eV": 6.43}, "ground_state": {"method": "r²SCAN+rVV10", "program": "dft", "energy_above_hull_meV_per_atom": 35, "band_gap_eV": 5.72, "magnetic_order": "none"}, "notes_on_the_results": {"notes": ["The gap with spin–orbit coupling is HSE06's, less the 0.04 eV that the coupling takes from the gap in r²SCAN on this structure."], "on_the_method": {"known_error": "In our tests on 19 halides to which it gave over 6 eV, HSE06 was 2 eV narrower than the measured gap on average."}}, "run_times": {"this_property": ["HSE06 single point with band energies (15 atoms, 16 k-points, bands at 2 k-points): 29 s on 16 vCPUs (Intel Xeon).", "r²SCAN single point, 2 runs (15 atoms): 8 s (3×3×3 k-mesh) and 12 s (100 k-points) on 4 vCPUs (Intel Xeon).", "r²SCAN single point with band energies, 2 runs (15 atoms, 3×3×3 k-mesh): 8 s (bands at 3 k-points) and 13 s (bands at 35 k-points) on 4 vCPUs (Intel Xeon).", "r²SCAN+SOC single point with band energies (15 atoms, 3×3×3 k-mesh, with a search for the band edges over many further k-points): 10 s on 16 vCPUs (Intel Xeon).", "Together these used 13 vCPU-minutes.", "Of these, the runs added for a study of the band edges with spin–orbit coupling (methods run: r²SCAN, r²SCAN+SOC) used 5.4 vCPU-minutes.", "A calculation may also rest on runs that weren't added for it."]}}